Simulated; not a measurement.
{"formula": "Y6Al2O", "space_group": "Fm-3m", "property": "surface energy and work function", "of": {"face": "(1 1 0)", "terminations": ["Y2Al2O, with 4 Y at 1.69 Å beneath it as cut", "4 Y, with Y2Al2O at 1.69 Å beneath it as cut"]}, "method": {"name": "r²SCAN on a slab", "program": "dft", "known_error": "In our r²SCAN tests on four faces of Fe and Ni, work functions were 0.25 to 1.0 eV too low, and Fe's mean surface energy matched measurement; other magnets' are untested."}, "notes": ["The slab was started in the crystal's magnetic order, and no other was tried at the face.", "The surface stress is rough: in our test on one face of a metal, it went from 0.8 to 1.9 N/m with the mesh and the thickness.", "The cut breaks 18.5 Y–Al (3.38 to 3.39 Å), 18.5 Y–Y (3.34 to 3.42 Å) and 3.1 Y–O (2.37 Å) bonds per nm², for the two new faces together.", "The slab's two sides differ, so its energy and stress are their means, and any pair of numbers is in the order of the terminations.", "The slab is bare and stoichiometric. A learned potential (PET-OMat) chose its cut and starting positions, from which r²SCAN relaxed it, with its middle held. A reconstruction may have been missed, and no other thickness was tried."], "caution": "The crystal's structure or ground state is in some doubt; see the notes after the results.", "values": {"mean_surface_energy_J_per_m2": 1.22, "work_function_eV": [2.95, 3.0], "mean_tensile_surface_stress_averaged_over_directions_N_per_m": 1.3, "outer_atoms_move_out_from_slab_middle_A": [{"Y": 0.23, "Al": -0.36, "O": -0.12}, {"Y": 0.01}]}, "structure": {"cell": {"a": 9.569}, "sites": [["Y", "24e", 0.2476, 0, 0], ["Al", "8c", 0.25, 0.25, 0.25], ["O", "4a", 0, 0, 0]], "relaxed_in": "r²SCAN", "starting_structure": "a calculated one from the Alexandria database", "slab": {"atoms": 72, "thickness_A": 13.5, "surface_cell": {"a": 11.7, "b": 11.76, "gamma": 70.6}}}, "ground_state": {"method": "r²SCAN", "program": "dft", "energy_above_hull_meV_per_atom": 77, "magnetic_order": "antiferromagnetic"}, "notes_on_the_results": {"notes": ["Another cut of this face gives 1.28 J/m².", "The remaining notes are on the crystal's structure and ground state.", "DFT often gives a metal weak moments that the real one lacks, so this one's may not be real.", "In its magnetic order, a distortion strains the crystal by up to 0.4%, which is averaged out in the structure that is given."]}, "run_times": {"this_property": ["The learned potential PET-OMat, first guess at the structure, which DFT may not use (18 atoms): 11 s on 4 vCPUs (Intel Xeon).", "The learned potential PET-OMat, screening and relaxations of candidate slabs, 4 runs: from 33 s (at most 96 atoms, 1 face) to 2.8 min (at most 96 atoms, 6 faces) on 16 vCPUs, summing to 4.6 min.", "r²SCAN relaxation in a fixed cell, 5 runs (spin-polarised, cell with vacuum): from 44 s (18 atoms, 36 k-points, 4 steps) to 10 min (72 atoms, 16 k-points, 8 steps) on 16 vCPUs (AMD EPYC), summing to 31 min.", "r²SCAN single point, 9 runs (spin-polarised): from 52 s (18 atoms, 64 k-points, cell with vacuum) to 7.6 min (72 atoms, 25 k-points, cell with vacuum) on 16 vCPUs (AMD EPYC), summing to 33 min.", "Together these used 18 vCPU-hours.", "These runs were for 5 cuts of its faces together."]}}